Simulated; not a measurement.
{"material": "amorphous SiO₂/largely crystalline HfO₂ with an oxide layer of 75% Li and 25% V", "family": "dipole layers between amorphous silica and largely crystalline hafnia", "design": {"dopant": "V", "codopant": "Li", "share": 75}, "added_cations_1e14_per_cm2": {"Li": 5.44, "V": 1.81}, "method": "Learned potentials made this structure. NEP89 quenched the two films, and PET-MAD relaxed them, and then, with every mass set to 25 u, melted the middle of the stack at 5000 K, held it at 3200 K for 4.5 ps, cooled it to 1400 K in 9 ps and then to 100 K, and relaxed it. r²SCAN at 500 eV (PAW, Γ point, dipole correction) then relaxed it for up to 12 steps, towards 0.12 eV/Å. Atoms tagged 0 stayed where the potentials put them, and those tagged 2 moved as one body. The undoped stacks' and crystalline oxides' values were calculated beforehand in the DFT code, with the same PAW files. A threshold shift is the vacuum step of a blank, which is the same stack with a layer of HfO₂, less this stack's.", "check_against_measurements": "This method missed its check: for six elements, differences between mean shifts were 0.32 V off, where 0.25 was allowed and predicting no change gives 0.44. That supports a large change's direction, and not its size. The other quantities are unchecked. No measured shift was compared for Li. No measured shift was compared for V.", "limits": "There is no silicon channel, gate metal or fixed charge, and the layer was put at the interface by hand. The potentials have no explicit long-range electrostatics. PET-MAD's energies favour large dipoles more than r²SCAN's do, so it probably exaggerates differences between layers. The slab's free faces can set its gap. The melt's height is fixed by an assumed volume for each oxide, which the added thickness mostly repeats.", "note": "This is one small glass. Its step scatters from glass to glass by 0.6 to 1.2 V, depending on the layer, so only the mean of many is a prediction. A state's shares are as the DFT code divides it among the atoms, and another division would give other shares.", "zero_of_the_shifts": "The blank only adds HfO₂ to HfO₂, which should shift nothing, yet its vacuum step lies 0.26 ± 0.05 V from that of the stack with no layer, for an unknown cause. So the zero of these shifts is unsure by about that much, and those from the blank were mostly more negative than the measured ones.", "threshold_shift_of_all_cells_V": {"mean": -0.813, "standard_error": 0.087, "cells": 126, "mean_from_the_stack_with_no_layer": -0.547}, "r2SCAN": {"vacuum_step_hafnia_less_silica_eV": -0.936, "slab_gap_eV": 1.946, "highest_filled_state_shares": {"O": 0.94, "Si": 0.0, "Hf": 0.04, "Li": 0.02, "V": 0.0}, "lowest_empty_state_shares": {"O": 0.24, "Si": 0.02, "Hf": 0.0, "Li": 0.01, "V": 0.73}, "threshold_shift_V": -0.744, "largest_force_left_eV_per_angstrom": 0.08, "dopants": {"Li": {"effective_coordination_number": 2.93, "oxygen_bond_angstrom": 1.936, "share_of_its_oxygens_on_Si": 0.69, "share_of_its_oxygens_on_Hf": 0.62}, "V": {"effective_coordination_number": 3.65, "oxygen_bond_angstrom": 1.738, "share_of_its_oxygens_on_Si": 0.33, "share_of_its_oxygens_on_Hf": 0.44}}, "Si_O_Si_bridges": 41, "oxygens_on_one_Si": 14, "O_O_bonds": 0}, "structure_from_the_learned_potentials": {"cell_angstrom": [10.5, 10.5, 28.0], "elements": "O O Si O O Si O Si Si O O O Si O O O O O O O O O O Si O O O O O Si Si O Si Si O O O O Si O O O O Si Si O Si Si Si O O Si Si O Si O O O Si O O O Si O Si O O Si O O O Si O O Hf O O O Hf O Hf O O O O O O Hf O O Hf O O O O O Hf O Hf O Hf O Hf O Hf Hf O Hf Hf Hf O Hf O O Hf O O Hf O Hf O Hf O O O O O O O O Hf Hf O Hf O O O O Hf O Hf O O O Li O Li Li O Li O O V V Li O O Li O O", "tags": "1011100100000111101111000110011001011110001000101000001011010010000110101212212112111221121111211222112222122221212121221122122111121112222112121111111111111111", "positions_angstrom": [[6.472, 6.725, 10.797], [4.267, 9.809, 8.677], [2.244, 1.088, 11.148], [0.387, 4.076, 14.076], [8.204, 0.133, 13.206], [1.011, 0.326, 6.63], [6.202, 9.382, 6.756], [7.201, 10.452, 11.968], [4.406, 6.244, 7.098], [1.91, 1.123, 5.528], [3.037, 5.492, 7.489], [6.726, 3.792, 5.069], [10.164, 8.204, 6.517], [1.159, 6.519, 9.9], [7.003, 1.17, 15.421], [3.602, 0.982, 12.058], [8.81, 3.499, 11.286], [7.624, 4.59, 7.487], [2.434, 9.88, 10.642], [2.761, 5.5, 14.065], [0.882, 1.612, 11.611], [2.827, 1.493, 9.649], [8.337, 10.475, 7.747], [10.288, 6.881, 9.058], [7.386, 8.302, 8.795], [1.989, 4.131, 9.286], [7.657, 9.121, 11.185], [5.408, 3.419, 7.35], [9.9, 5.67, 8.052], [3.828, 2.214, 14.554], [4.274, 6.035, 14.408], [10.489, 1.35, 7.335], [3.357, 1.663, 6.055], [2.174, 5.329, 10.409], [8.288, 2.269, 6.415], [1.682, 4.627, 11.799], [3.729, 5.846, 10.623], [3.067, 5.992, 17.306], [7.637, 7.767, 10.282], [9.252, 4.658, 5.565], [2.946, 2.609, 7.336], [0.332, 9.541, 5.904], [5.231, 2.589, 13.84], [2.288, 4.052, 7.664], [7.985, 3.82, 6.096], [8.599, 2.178, 9.051], [7.806, 2.726, 10.368], [4.647, 9.438, 7.136], [2.861, 10.456, 9.12], [0.233, 6.815, 5.882], [1.908, 10.267, 7.854], [6.268, 4.406, 8.34], [8.918, 1.454, 7.653], [4.84, 5.424, 5.732], [1.819, 4.304, 13.452], [10.433, 8.205, 8.131], [4.512, 8.283, 11.096], [6.547, 3.671, 9.766], [7.622, 9.087, 7.41], [9.108, 7.065, 10.189], [4.16, 0.255, 6.282], [5.475, 5.844, 8.307], [8.308, 1.18, 14.448], [4.175, 7.852, 6.888], [10.364, 5.351, 6.52], [8.543, 8.26, 6.357], [1.026, 4.237, 6.663], [4.92, 6.72, 11.366], [4.978, 6.328, 12.934], [4.233, 2.712, 5.138], [7.048, 1.376, 11.107], [5.255, 3.833, 5.754], [5.093, 4.851, 15.197], [6.677, 0.769, 22.871], [6.808, 2.539, 18.838], [6.68, 4.269, 22.881], [1.426, 0.767, 22.872], [0.316, 9.229, 17.214], [2.721, 9.51, 22.503], [1.512, 1.245, 16.884], [6.82, 5.932, 18.861], [9.447, 2.517, 21.112], [5.617, 0.877, 19.287], [9.634, 0.871, 15.322], [4.216, 7.401, 15.304], [9.118, 7.769, 22.924], [6.725, 6.016, 20.919], [4.321, 4.36, 17.327], [5.437, 4.285, 19.255], [6.722, 9.519, 20.914], [1.628, 6.058, 18.769], [8.028, 4.188, 18.892], [2.816, 0.68, 18.936], [5.83, 7.859, 19.16], [6.726, 2.525, 20.917], [0.298, 6.175, 17.21], [6.682, 3.317, 15.2], [1.474, 6.013, 20.919], [2.724, 2.513, 22.505], [6.678, 7.77, 22.873], [6.704, 9.755, 18.655], [8.18, 2.71, 13.918], [7.973, 9.516, 22.498], [4.194, 9.512, 21.112], [0.06, 0.767, 21.398], [7.974, 2.515, 22.502], [3.179, 9.017, 13.248], [7.974, 6.016, 22.504], [2.722, 6.011, 22.507], [0.059, 7.766, 21.398], [3.867, 7.763, 22.93], [3.437, 0.671, 16.999], [3.872, 4.261, 22.931], [10.133, 2.679, 17.464], [5.308, 7.763, 21.402], [0.402, 7.722, 19.297], [4.196, 6.013, 21.119], [9.735, 0.521, 17.328], [1.425, 7.763, 22.874], [0.062, 4.266, 21.402], [5.585, 6.075, 17.363], [1.678, 9.38, 18.802], [9.118, 0.763, 22.923], [9.445, 9.517, 21.106], [3.669, 2.732, 16.13], [3.866, 0.758, 22.925], [1.476, 2.523, 20.918], [2.836, 9.244, 16.946], [0.371, 4.369, 19.244], [0.208, 0.615, 19.224], [4.299, 7.726, 17.421], [5.313, 4.265, 21.406], [2.795, 3.741, 18.483], [1.346, 2.405, 18.711], [5.987, 3.023, 17.094], [4.198, 2.516, 21.118], [1.472, 9.514, 20.916], [9.121, 4.264, 22.925], [5.307, 0.763, 21.4], [8.489, 6.577, 18.036], [9.433, 4.608, 17.48], [1.429, 4.266, 22.88], [8.427, 9.194, 17.723], [9.446, 6.016, 21.115], [5.283, 1.923, 12.119], [5.7, 10.165, 12.606], [2.788, 8.729, 15.08], [9.298, 3.91, 13.081], [8.163, 4.398, 16.016], [0.455, 2.418, 15.194], [2.968, 7.782, 19.029], [8.0, 1.034, 18.321], [9.627, 7.798, 17.173], [4.018, 9.655, 12.067], [0.114, 3.108, 10.944], [9.257, 7.703, 15.652], [5.347, 9.644, 17.175], [5.684, 10.359, 15.119], [3.822, 0.61, 14.93], [2.619, 2.879, 13.708]]}, "structure_after_r2SCAN": {"cell_angstrom": [10.5, 10.5, 28.0], "elements": "O O Si O O Si O Si Si O O O Si O O O O O O O O O O Si O O O O O Si Si O Si Si O O O O Si O O O O Si Si O Si Si Si O O Si Si O Si O O O Si O O O Si O Si O O Si O O O Si O O Hf O O O Hf O Hf O O O O O O Hf O O Hf O O O O O Hf O Hf O Hf O Hf O Hf Hf O Hf Hf Hf O Hf O O Hf O O Hf O Hf O Hf O O O O O O O O Hf Hf O Hf O O O O Hf O Hf O O O Li O Li Li O Li O O V V Li O O Li O O", "tags": "1011100100000111101111000110011001011110001000101000001011010010000110101212212112111221121111211222112222122221212121221122122111121112222112121111111111111111", "positions_angstrom": [[6.458, 6.817, 10.806], [4.267, 9.809, 8.677], [2.242, 1.182, 11.082], [0.306, 4.294, 14.047], [8.147, 0.312, 13.2], [1.011, 0.326, 6.63], [6.202, 9.382, 6.756], [7.195, 10.53, 11.944], [4.406, 6.244, 7.098], [1.91, 1.123, 5.528], [3.037, 5.492, 7.489], [6.726, 3.792, 5.069], [10.164, 8.204, 6.517], [1.188, 6.579, 9.837], [6.9, 1.449, 15.364], [3.585, 1.09, 12.01], [8.831, 3.586, 11.222], [7.624, 4.59, 7.487], [2.401, 9.964, 10.619], [2.644, 5.742, 13.962], [0.871, 1.721, 11.499], [2.873, 1.534, 9.587], [8.337, 10.475, 7.747], [10.288, 6.881, 9.058], [7.386, 8.302, 8.795], [2.005, 4.16, 9.285], [7.698, 9.195, 11.183], [5.408, 3.419, 7.35], [9.9, 5.67, 8.052], [3.739, 2.457, 14.447], [4.133, 6.323, 14.332], [10.489, 1.35, 7.335], [3.357, 1.663, 6.055], [2.182, 5.395, 10.371], [8.288, 2.269, 6.415], [1.596, 4.758, 11.743], [3.726, 5.926, 10.595], [2.909, 6.328, 17.214], [7.654, 7.823, 10.297], [9.252, 4.658, 5.565], [2.946, 2.609, 7.336], [0.332, 9.541, 5.904], [5.13, 2.854, 13.722], [2.288, 4.052, 7.664], [7.985, 3.82, 6.096], [8.599, 2.178, 9.051], [7.821, 2.768, 10.352], [4.647, 9.438, 7.136], [2.872, 10.487, 9.102], [0.233, 6.815, 5.882], [1.908, 10.267, 7.854], [6.268, 4.406, 8.34], [8.918, 1.454, 7.653], [4.84, 5.424, 5.732], [1.726, 4.509, 13.396], [10.433, 8.205, 8.131], [4.486, 8.415, 10.982], [6.546, 3.693, 9.764], [7.622, 9.087, 7.41], [9.113, 7.088, 10.193], [4.16, 0.255, 6.282], [5.475, 5.844, 8.307], [8.189, 1.452, 14.369], [4.175, 7.852, 6.888], [10.364, 5.351, 6.52], [8.543, 8.26, 6.357], [1.026, 4.237, 6.663], [4.887, 6.864, 11.313], [4.899, 6.582, 12.896], [4.233, 2.712, 5.138], [7.042, 1.435, 11.065], [5.255, 3.833, 5.754], [4.954, 5.144, 15.11], [6.479, 1.149, 22.728], [6.64, 2.901, 18.716], [6.482, 4.648, 22.738], [1.228, 1.147, 22.729], [0.153, 9.598, 17.068], [2.524, 9.889, 22.36], [1.389, 1.646, 16.756], [6.655, 6.295, 18.726], [9.249, 2.896, 20.969], [5.405, 1.246, 19.12], [9.528, 1.218, 15.237], [4.035, 7.687, 15.218], [8.921, 8.148, 22.781], [6.527, 6.395, 20.777], [4.168, 4.695, 17.204], [5.262, 4.645, 19.112], [6.524, 9.898, 20.771], [1.438, 6.429, 18.628], [7.853, 4.551, 18.723], [2.626, 1.033, 18.835], [5.641, 8.218, 19.03], [6.528, 2.905, 20.775], [0.13, 6.55, 17.058], [6.551, 3.621, 15.085], [1.276, 6.393, 20.777], [2.526, 2.892, 22.363], [6.48, 8.15, 22.73], [6.529, 10.121, 18.538], [8.015, 2.954, 13.786], [7.776, 9.895, 22.355], [3.996, 9.891, 20.969], [-0.138, 1.146, 21.255], [7.776, 2.894, 22.359], [3.152, 9.138, 13.169], [7.776, 6.395, 22.362], [2.525, 6.39, 22.364], [-0.139, 8.145, 21.256], [3.669, 8.142, 22.787], [3.303, 1.041, 16.934], [3.674, 4.641, 22.789], [9.948, 3.038, 17.335], [5.11, 8.143, 21.259], [0.199, 8.096, 19.146], [3.998, 6.393, 20.976], [9.529, 0.861, 17.238], [1.228, 8.142, 22.732], [-0.135, 4.646, 21.259], [5.428, 6.427, 17.231], [1.505, 9.742, 18.669], [8.921, 1.143, 22.78], [9.248, 9.897, 20.964], [3.563, 3.034, 15.997], [3.669, 1.137, 22.782], [1.278, 2.902, 20.776], [2.694, 9.618, 16.851], [0.195, 4.749, 19.097], [0.024, 0.984, 19.082], [4.138, 8.067, 17.324], [5.115, 4.645, 21.263], [2.632, 4.059, 18.323], [1.155, 2.779, 18.573], [5.849, 3.359, 16.961], [4.001, 2.895, 20.976], [1.274, 9.893, 20.773], [8.924, 4.644, 22.783], [5.11, 1.143, 21.257], [8.319, 6.937, 17.901], [9.263, 4.97, 17.321], [1.232, 4.645, 22.737], [8.273, 9.563, 17.641], [9.249, 6.395, 20.973], [5.272, 2.027, 12.076], [5.683, 10.256, 12.549], [2.67, 9.086, 15.001], [9.236, 4.095, 13.021], [8.014, 4.754, 15.845], [0.399, 2.673, 15.209], [2.78, 8.141, 18.913], [7.817, 1.388, 18.242], [9.464, 8.164, 17.062], [4.008, 9.767, 12.002], [0.137, 3.256, 10.941], [9.052, 8.084, 15.548], [5.23, 9.952, 17.034], [5.573, 10.609, 15.138], [3.736, 0.87, 14.857], [2.529, 3.087, 13.587]]}, "run_times": ["melt and quench of 2 cells with the learned potential PET-MAD, 64 runs (160 atoms): 2,052 to 5,844 s each on 4 vCPUs (AMD EPYC, Intel Xeon).", "r²SCAN relaxation, 127 runs (160 atoms): 99 to 671 s each on 16 vCPUs (AMD EPYC, Intel Xeon).", "HSE06 single point, 4 runs (160 atoms): 463 to 882 s each on 16 vCPUs (AMD EPYC, Intel Xeon)."]}